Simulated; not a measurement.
{"formula": "KLiZrSe3", "space_group": "P2_1/m", "property": "Bader charges", "method": {"name": "r²SCAN+rVV10, with Bader's analysis of the density", "program": "our DFT code", "known_error": "In our tests on over 100 crystals, our DFT code's and VASP's mean charges of an element differed by 0.01 e in the median, and by about 0.3 e at most, in perchlorates, where our DFT code's match a calculation with all the electrons."}, "notes": ["Sites are numbered by element in the order of the structure's list, and are given only where an element's atoms differ by 0.05 e or more.", "A Bader charge is not an oxidation state: in a salt it's usually smaller, and in an alloy it also counts how the atoms share the space.", "Our own script averages the atoms' charges, and gives any maximum of the density on a bond between two like atoms of a non-metal or metalloid to those atoms.", "The remaining notes are on the crystal's structure and ground state.", "The gap in r²SCAN+rVV10 is typically 20 to 30% too narrow, by our tests."], "structure": {"cell": {"a": 8.711, "b": 3.969, "c": 9.328, "beta": 107.99}, "sites": [["K", "2e", 0.2138, 0.25, 0.256], ["Li", "2e", 0.0776, 0.25, 0.5995], ["Zr", "2e", 0.6791, 0.25, 0.1581], ["Se", "2e", 0.1236, 0.25, 0.8751], ["Se", "2e", 0.5392, 0.25, 0.8467], ["Se", "2e", 0.7763, 0.25, 0.4512]], "relaxed_in": "r²SCAN+rVV10", "starting_structure": "a calculated one from the Alexandria database"}, "values": {"mean_charges_e": {"K": 0.82, "Li": 0.86, "Zr": 2.07, "Se": -1.25}, "charges_of_unlike_sites_e": {"Se1": -1.23, "Se2": -1.17, "Se3": -1.35}, "mean_basin_volumes_Å3": {"K": 21.5, "Li": 3.4, "Zr": 13.6, "Se": 37.5}}, "ground_state": {"method": "r²SCAN+rVV10", "program": "our DFT code", "energy_above_hull_meV_per_atom": 11, "magnetic_order": "none"}, "run_times": {"this_property": ["Our DFT code, r²SCAN+rVV10 single point with Bader charges (12 atoms, 120 k-points): 18 s on 16 vCPUs (Intel Xeon)."]}}